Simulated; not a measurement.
{"material": "amorphous SiO₂/largely crystalline HfO₂ with an oxide layer of 50% Mg and 50% Po, at 10.9×10¹⁴ cations/cm²", "family": "thinner and thicker dipole layers between amorphous silica and largely crystalline hafnia", "design": {"dopant": "Mg", "codopant": "Po", "share": 50, "cations": 12}, "added_cations_1e14_per_cm2": {"Mg": 5.44, "Po": 5.44}, "method": "Learned potentials made this structure. NEP89 quenched the two films, and PET-MAD relaxed them, and then, with every mass set to 25 u, melted the middle of the stack at 5000 K, held it at 3200 K for 4.5 ps, cooled it to 1400 K in 9 ps and then to 100 K, and relaxed it. r²SCAN at 500 eV (PAW, Γ point, dipole correction) then relaxed it for up to 12 steps, towards 0.12 eV/Å. Atoms tagged 0 stayed where the potentials put them, and those tagged 2 moved as one body. The undoped stacks' and crystalline oxides' values were calculated beforehand in the DFT code, with the same PAW files. A threshold shift is the vacuum step of a blank, which is the same stack with a layer of HfO₂, less this stack's. The blank's layer has as many cations as this one. What HSE06 adds to the blank is taken from a blank with eight. No cell was tested for whether bonds still join the silica to the hafnia.", "check_against_measurements": "At this dose the method failed its check. With La, Al and Y, mean shifts from the blank were 0.37 V off, where predicting no shift gives 0.29, though the three came out in the measured order. From the stack with no layer, which wasn't the check's zero, they were 0.20 V off. The measured values were interpolated or scaled from other doses, and the other elements and quantities are unchecked at this one. Measured with Mg alone, in other stacks: −0.2 V (Ritzenthaler et al., ICICDT 2015) and −0.5 V (Sato et al., VLSI Symposium 2008), both at unknown doses. No measured shift was compared for Po.", "limits": "There is no silicon channel, gate metal or fixed charge, and the layer was put at the interface by hand. The potentials have no explicit long-range electrostatics. PET-MAD's energies favour large dipoles more than r²SCAN's do, so it probably exaggerates differences between layers. The slab's free faces can set its gap. The melt's height is fixed by an assumed volume for each oxide, which the added thickness mostly repeats.", "note": "This is one small glass. Its step scatters from glass to glass by 0.6 to 1.2 V, depending on the layer, so only the mean of many is a prediction. A state's shares are as the DFT code divides it among the atoms, and another division would give other shares.", "zero_of_the_shifts": "The blank only adds HfO₂ to HfO₂, which should shift nothing, yet its vacuum step lies 0.41 ± 0.05 V from that of the stack with no layer, for an unknown cause. So the zero of these shifts is unsure by about that much, and those from the blank were mostly more negative than the measured ones.", "threshold_shift_of_all_cells_V": {"mean": -0.661, "standard_error": 0.072, "cells": 127, "mean_from_the_stack_with_no_layer": -0.252}, "r2SCAN": {"vacuum_step_hafnia_less_silica_eV": -0.33, "slab_gap_eV": 2.726, "highest_filled_state_shares": {"Si": 0.0, "O": 0.95, "Hf": 0.05, "Po": 0.0, "Mg": 0.0}, "lowest_empty_state_shares": {"Si": 0.02, "O": 0.48, "Hf": 0.01, "Po": 0.48, "Mg": 0.02}, "threshold_shift_V": -1.6, "largest_force_left_eV_per_angstrom": 0.859, "dopants": {"Mg": {"effective_coordination_number": 4.6, "oxygen_bond_angstrom": 2.047, "share_of_its_oxygens_on_Si": 0.38, "share_of_its_oxygens_on_Hf": 0.58}, "Po": {"effective_coordination_number": 3.7, "oxygen_bond_angstrom": 2.086, "share_of_its_oxygens_on_Si": 0.5, "share_of_its_oxygens_on_Hf": 0.25}}, "Si_O_Si_bridges": 38, "oxygens_on_one_Si": 21, "O_O_bonds": 0}, "structure_from_the_learned_potentials": {"cell_angstrom": [10.5, 10.5, 30.0], "elements": "Si Si O O Si O O Si O Si Si Si O O O O Si Si O O O O Si O O O O O Si O Si O O O O O Si O Si O Si O O O O O O O O O Si O Si Si Si Si O Si O O O O O Si Si O O O O O O Si O Hf O Hf O O O O O O O O O Hf O Hf Hf O O O O O O Hf Hf O Hf Hf O O O O O O Hf Hf O Hf Hf Hf O O Hf O Hf O O Hf O Hf O O Hf Hf O Hf O O O O O O Hf O O O O Hf O Hf O O O Po O Po Po O O O Mg O Mg O Mg O O O O O Mg Po Po O Po Mg Mg O O O O O", "tags": "011000010001101000101101010110100101011010111000000101110001111011010101222121111121211212211212111121122221112122212222222212112221112211221111111111111111111111111111111111", "positions_angstrom": [[4.136, 7.156, 6.296], [5.168, 2.621, 17.593], [9.267, 5.062, 10.699], [8.192, 3.64, 8.614], [0.783, 10.255, 5.948], [3.46, 0.611, 8.98], [5.888, 6.121, 8.515], [5.086, 7.521, 11.938], [10.328, 5.417, 7.893], [1.398, 2.364, 6.442], [1.23, 7.497, 5.867], [7.191, 8.196, 15.81], [7.813, 10.449, 13.225], [1.045, 3.868, 6.018], [2.575, 2.798, 10.004], [9.166, 0.664, 8.813], [3.33, 0.616, 7.373], [4.938, 7.411, 8.912], [5.783, 8.994, 12.197], [4.761, 0.127, 6.834], [5.107, 2.861, 10.541], [8.178, 5.044, 13.494], [5.347, 4.935, 7.493], [3.264, 0.62, 11.542], [4.253, 4.158, 8.402], [3.981, 3.618, 16.938], [7.31, 9.97, 7.049], [3.613, 4.972, 10.968], [10.007, 6.475, 11.033], [4.71, 5.647, 6.177], [8.706, 3.671, 10.155], [0.608, 2.029, 7.823], [0.932, 1.259, 5.313], [1.061, 0.66, 10.062], [3.703, 7.352, 7.855], [6.272, 6.454, 12.25], [5.804, 9.42, 7.117], [5.914, 2.1, 13.052], [10.179, 1.51, 15.208], [8.168, 1.87, 6.668], [10.48, 1.526, 9.227], [9.794, 10.191, 6.544], [6.154, 9.496, 15.676], [3.952, 10.297, 14.223], [0.337, 0.228, 14.496], [0.265, 6.257, 5.424], [1.03, 7.616, 7.497], [5.348, 8.243, 6.049], [2.071, 10.156, 6.966], [5.714, 8.797, 8.621], [7.937, 3.423, 7.041], [9.991, 2.676, 10.232], [8.584, 0.428, 7.291], [2.617, 1.196, 10.202], [3.891, 3.791, 9.982], [1.59, 1.341, 17.27], [6.418, 3.913, 6.864], [10.377, 4.962, 6.331], [2.784, 7.264, 5.439], [4.476, 7.463, 10.429], [0.624, 6.147, 12.29], [9.574, 7.415, 9.631], [2.213, 2.105, 13.61], [0.256, 6.779, 8.662], [6.262, 2.246, 11.451], [8.808, 7.202, 12.063], [2.973, 2.084, 6.743], [1.128, 6.417, 9.982], [0.846, 8.879, 5.097], [0.733, 10.418, 17.476], [8.918, 4.305, 6.086], [7.691, 6.546, 13.065], [3.598, 0.329, 24.839], [10.217, 7.326, 23.375], [6.084, 2.077, 23.075], [8.213, 6.09, 20.841], [6.081, 5.576, 23.082], [4.976, 3.911, 21.314], [10.263, 3.599, 21.148], [1.613, 5.819, 19.855], [0.704, 7.095, 17.286], [5.616, 4.512, 15.026], [0.832, 9.075, 23.083], [7.09, 7.65, 20.683], [0.83, 5.577, 23.089], [0.256, 7.283, 19.319], [3.099, 0.999, 16.913], [2.304, 2.077, 24.467], [8.763, 10.276, 17.646], [8.846, 3.825, 24.844], [8.807, 2.082, 22.88], [9.712, 9.214, 19.097], [3.579, 8.969, 16.796], [3.56, 2.084, 22.883], [4.325, 7.326, 21.249], [10.217, 3.827, 23.372], [0.99, 3.882, 19.644], [4.667, 5.769, 18.942], [5.231, 5.531, 17.133], [8.61, 2.072, 20.848], [6.082, 9.076, 23.08], [0.182, 5.388, 15.038], [10.134, 0.689, 21.165], [3.558, 9.075, 22.887], [3.595, 3.826, 24.842], [8.804, 5.576, 22.887], [2.303, 5.575, 24.472], [3.449, 9.124, 20.782], [10.358, 4.217, 17.992], [0.797, 0.068, 19.737], [2.303, 9.075, 24.471], [4.898, 10.357, 17.442], [8.846, 0.329, 24.834], [8.844, 7.326, 24.845], [7.552, 9.075, 24.468], [9.925, 7.089, 21.179], [10.22, 0.327, 23.367], [6.405, 3.825, 24.893], [3.555, 5.576, 22.885], [7.554, 2.077, 24.464], [3.595, 7.326, 24.84], [4.97, 0.327, 23.369], [6.407, 0.328, 24.893], [1.155, 3.825, 24.899], [3.78, 5.332, 20.645], [7.552, 5.575, 24.47], [8.924, 6.072, 18.916], [8.391, 3.861, 18.349], [1.157, 0.328, 24.893], [1.154, 7.328, 24.903], [6.404, 7.327, 24.896], [2.479, 0.431, 20.685], [1.701, 8.667, 19.76], [9.688, 2.745, 14.222], [4.966, 3.826, 23.368], [8.806, 9.073, 22.885], [7.838, 4.027, 20.289], [4.843, 1.62, 18.804], [0.832, 2.078, 23.08], [4.967, 7.324, 23.369], [4.683, 9.267, 19.172], [6.468, 9.51, 20.285], [4.937, 0.05, 21.285], [6.902, 10.077, 18.308], [8.579, 8.652, 16.486], [7.622, 9.696, 11.451], [1.264, 1.918, 18.769], [4.045, 8.068, 14.988], [7.495, 3.576, 14.756], [7.486, 7.518, 14.342], [2.832, 3.557, 20.156], [2.028, 8.04, 14.895], [1.552, 8.809, 16.679], [6.396, 7.081, 16.68], [9.788, 5.793, 16.76], [3.681, 6.307, 16.177], [3.922, 1.989, 20.745], [3.711, 7.345, 12.751], [7.453, 0.555, 20.884], [7.588, 3.175, 11.218], [5.638, 1.629, 16.357], [8.209, 4.637, 16.37], [5.964, 0.224, 14.001], [2.153, 0.097, 13.262], [0.659, 4.262, 13.471], [8.803, 1.92, 18.779], [3.903, 3.044, 14.793], [2.485, 6.388, 11.4], [1.814, 6.176, 15.739], [6.602, 0.797, 10.747], [2.565, 4.58, 14.45], [6.317, 3.746, 17.864], [0.847, 2.221, 16.139], [8.9, 1.106, 16.106]]}, "structure_after_r2SCAN": {"cell_angstrom": [10.5, 10.5, 30.0], "elements": "Si Si O O Si O O Si O Si Si Si O O O O Si Si O O O O Si O O O O O Si O Si O O O O O Si O Si O Si O O O O O O O O O Si O Si Si Si Si O Si O O O O O Si Si O O O O O O Si O Hf O Hf O O O O O O O O O Hf O Hf Hf O O O O O O Hf Hf O Hf Hf O O O O O O Hf Hf O Hf Hf Hf O O Hf O Hf O O Hf O Hf O O Hf Hf O Hf O O O O O O Hf O O O O Hf O Hf O O O Po O Po Po O O O Mg O Mg O Mg O O O O O Mg Po Po O Po Mg Mg O O O O O", "tags": "011000010001101000101101010110100101011010111000000101110001111011010101222121111121211212211212111121122221112122212222222212112221112211221111111111111111111111111111111111", "positions_angstrom": [[4.136, 7.156, 6.296], [5.234, 2.668, 17.398], [9.31, 5.108, 10.683], [8.192, 3.64, 8.614], [0.783, 10.255, 5.948], [3.46, 0.611, 8.98], [5.888, 6.121, 8.515], [5.12, 7.545, 11.912], [10.328, 5.417, 7.893], [1.398, 2.364, 6.442], [1.23, 7.497, 5.867], [7.32, 8.295, 15.748], [7.728, 10.552, 13.378], [1.045, 3.868, 6.018], [2.568, 2.816, 9.974], [9.166, 0.664, 8.813], [3.33, 0.616, 7.373], [4.938, 7.411, 8.912], [5.812, 9.01, 12.039], [4.761, 0.127, 6.834], [5.095, 2.904, 10.555], [8.297, 5.199, 13.459], [5.347, 4.935, 7.493], [3.229, 0.647, 11.522], [4.253, 4.158, 8.402], [4.126, 3.781, 16.895], [7.31, 9.97, 7.049], [3.574, 4.98, 10.991], [10.014, 6.546, 11.004], [4.71, 5.647, 6.177], [8.72, 3.721, 10.15], [0.608, 2.029, 7.823], [0.932, 1.259, 5.313], [1.046, 0.679, 10.062], [3.703, 7.352, 7.855], [6.302, 6.475, 12.236], [5.804, 9.42, 7.117], [5.98, 2.293, 13.087], [9.939, 1.576, 14.962], [8.168, 1.87, 6.668], [10.464, 1.541, 9.224], [9.794, 10.191, 6.544], [6.271, 9.58, 15.716], [4.022, 10.471, 14.15], [0.333, 0.328, 14.448], [0.265, 6.257, 5.424], [1.03, 7.616, 7.497], [5.348, 8.243, 6.049], [2.071, 10.156, 6.966], [5.714, 8.797, 8.621], [7.937, 3.423, 7.041], [9.974, 2.69, 10.23], [8.584, 0.428, 7.291], [2.598, 1.219, 10.175], [3.877, 3.816, 9.987], [1.369, 1.759, 16.984], [6.418, 3.913, 6.864], [10.377, 4.962, 6.331], [2.784, 7.264, 5.439], [4.45, 7.423, 10.427], [0.609, 6.274, 12.289], [9.577, 7.45, 9.59], [2.134, 2.185, 13.527], [0.256, 6.779, 8.662], [6.276, 2.368, 11.489], [8.821, 7.323, 11.992], [2.973, 2.084, 6.743], [1.139, 6.458, 9.981], [0.846, 8.879, 5.097], [0.797, 10.723, 17.275], [8.918, 4.305, 6.086], [7.734, 6.658, 13.004], [3.823, 0.437, 24.748], [10.443, 7.434, 23.284], [6.309, 2.185, 22.984], [8.469, 6.125, 20.74], [6.307, 5.684, 22.992], [5.206, 4.0, 21.211], [10.456, 3.765, 21.059], [1.865, 6.02, 19.736], [0.821, 7.325, 17.241], [5.714, 4.786, 15.035], [1.058, 9.183, 22.992], [7.321, 7.666, 20.692], [1.056, 5.685, 22.998], [0.475, 7.484, 19.281], [2.787, 1.679, 16.18], [2.53, 2.186, 24.376], [8.918, 10.391, 17.571], [9.072, 3.934, 24.753], [9.032, 2.19, 22.789], [9.965, 9.393, 18.963], [3.596, 9.411, 16.708], [3.785, 2.192, 22.792], [4.544, 7.46, 21.156], [10.443, 3.935, 23.281], [1.198, 4.115, 19.59], [4.992, 5.772, 18.895], [5.364, 5.609, 17.022], [8.841, 2.148, 20.771], [6.308, 9.184, 22.989], [0.072, 5.756, 15.081], [10.401, 0.838, 21.03], [3.784, 9.183, 22.796], [3.821, 3.934, 24.751], [9.03, 5.684, 22.796], [2.529, 5.683, 24.381], [3.62, 9.245, 20.728], [10.509, 4.417, 17.962], [1.044, 0.306, 19.56], [2.529, 9.183, 24.38], [5.238, 10.306, 17.509], [9.072, 0.437, 24.743], [9.07, 7.434, 24.754], [7.778, 9.183, 24.377], [10.148, 7.189, 21.096], [10.446, 0.435, 23.276], [6.63, 3.933, 24.802], [3.78, 5.684, 22.794], [7.78, 2.186, 24.373], [3.82, 7.434, 24.749], [5.196, 0.435, 23.278], [6.633, 0.436, 24.802], [1.38, 3.933, 24.808], [4.031, 5.444, 20.576], [7.778, 5.683, 24.379], [9.103, 6.291, 18.821], [8.592, 3.841, 18.178], [1.383, 0.436, 24.802], [1.38, 7.437, 24.812], [6.63, 7.435, 24.805], [2.719, 0.611, 20.499], [1.898, 8.883, 19.668], [9.521, 2.75, 13.896], [5.192, 3.934, 23.277], [9.032, 9.181, 22.794], [8.071, 4.066, 20.106], [4.792, 1.579, 18.508], [1.058, 2.186, 22.989], [5.193, 7.432, 23.278], [4.927, 9.234, 19.158], [6.683, 9.526, 20.386], [5.133, 0.161, 21.19], [7.114, 10.091, 18.343], [8.732, 8.71, 16.403], [7.619, 9.86, 11.595], [1.458, 2.196, 18.552], [4.082, 8.26, 15.013], [7.442, 3.785, 14.702], [7.501, 7.668, 14.246], [3.005, 3.696, 20.126], [2.088, 8.208, 14.849], [1.517, 9.059, 16.533], [6.55, 7.178, 16.622], [9.731, 6.138, 16.845], [3.764, 6.547, 16.237], [4.076, 2.126, 20.706], [3.778, 7.413, 12.793], [7.691, 0.621, 20.798], [7.58, 3.313, 11.212], [5.556, 1.634, 16.118], [8.331, 4.751, 16.321], [6.069, 0.643, 14.352], [2.199, 0.149, 13.243], [0.443, 4.513, 13.613], [9.039, 1.908, 18.632], [3.611, 3.006, 14.831], [2.502, 6.447, 11.402], [1.861, 6.306, 15.822], [6.639, 0.913, 10.814], [2.311, 4.577, 14.723], [6.499, 3.625, 17.692], [0.35, 2.53, 15.998], [8.684, 1.116, 15.889]]}, "run_times": ["melt and quench of 2 cells with the learned potential PET-MAD, 64 runs (174 atoms): 2,159 to 5,844 s each on 4 vCPUs (AMD EPYC, Intel Xeon).", "r²SCAN relaxation, 128 runs (174 atoms): 508 to 2,954 s each on 16 vCPUs (AMD EPYC, Intel Xeon).", "HSE06 single point, 4 runs (174 atoms): 959 to 1,443 s each on 16 vCPUs (AMD EPYC)."]}